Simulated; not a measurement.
{"formula": "Rb2Pt3S4", "space_group": "Fmmm", "property": "point defect", "of": {"defect": "F on S's site"}, "method": {"name": "HSE06 supercell at one k-point, with the atoms held where r²SCAN+rVV10 left them after a search in PBEsol, and corrected for its size", "program": "VASP 6.6.1, with our DFT code for the band gap and the permittivities, and pydefect 0.10.1 for the correction"}, "notes": ["Charges from +1 to −3 were calculated, in a supercell of 54 atoms whose images lie 10.9 Å apart. There, at one mean-value k-point, away from Γ, VASP relaxed 18 defect structures with PBEsol, and then, with r²SCAN+rVV10, the best at each charge that the defect held. A relaxation stops, often at its first step in the second functional, once it is predicted to gain under 4 meV more in the first or 8 meV in the second, and that gain is counted. One that runs out of steps may have up to 50 meV left. The size correction (after Kumagai and Oba) uses a static permittivity of 6.9 to 10.1 by axis.", "Only the nearest neighbours are listed, so longer bonds may be left out.", "The remaining notes are on the crystal's structure and ground state.", "The gap in r²SCAN+rVV10 is typically 20 to 30% too narrow, by our tests."], "caution": "Some of these results are doubtful; see the notes after them.", "structure": {"cell": {"a": 6.344, "b": 10.894, "c": 12.715}, "sites": [["Rb", "8i", 0, 0, 0.3479], ["Pt", "4a", 0, 0, 0], ["Pt", "8e", 0.25, 0.25, 0], ["S", "16m", 0, 0.1671, 0.1172]], "relaxed_in": "r²SCAN+rVV10", "starting_structure": "a measured one from the Crystallography Open Database"}, "values": {"host_band_gap_eV": 2.37, "stable_charges": null, "transition_levels": [{"charges": "+1/-1", "above_valence_band_eV": null, "below_conduction_band_eV": null}]}, "ground_state": {"method": "r²SCAN+rVV10", "program": "our DFT code", "energy_above_hull_meV_per_atom": 16, "magnetic_order": "none"}, "notes_on_the_results": {"notes": ["VASP then ran HSE06 on three of the defect's structures and on the perfect cell, with the atoms held. Those are the states that were stable in r²SCAN or might become so, and the hybrid hasn't tested any other charge. The valence-band top is the perfect cell's highest level, moved by r²SCAN's step from its k-point to the true top, and the gap of 2.4 eV is HSE06's by our DFT code. These values leave out spin–orbit coupling, which narrows the ground state's gap by 0.02 eV.", "As the Fermi level rises through the gap, the defect's charge seems to go from +1 to −1. (+1/−1) isn't settled: at a charge of 0, the search for a trapped hole found only one that has at most a quarter of its orbital on any one atom, and whose depth this method can't give. Such a carrier can still be a small polaron that one atom shares with its neighbours. By r²SCAN or r²SCAN+rVV10, with the self-interaction taken out, most that we examined had over two thirds of their orbital on seven atoms. Whatever that state's energy, the charges +1 and −1 cross 1.01 eV above the valence-band top and 1.36 eV below the conduction-band bottom, so the acceptor level is at least that deep. The charge of +1 may not be stable at all, since the state at a charge of 0 may lie lower.", "Counting from the valence-band top, the study from r²SCAN+rVV10's energies, in the same gap, has (+1/−1) unsettled at 1.00 eV.", "At a charge of +1, it has 3 Pt at 2.24 to 2.93 Å and 2 Rb at 2.98 to 3.02 Å, where S had 3 Pt at 2.36 Å, and lies 0.7 Å off the site. At a charge of −1, it has 4 Rb at 2.60 to 2.91 Å, where S had 3 Pt at 2.36 Å (of which 3 Pt are now 3.37 to 3.59 Å away), and lies 1.2 Å off the site, and one Rb atom has moved 1.0 Å towards the defect's site.", "Another form of this crystal is 1 meV per atom lower, so this one may be unstable to a distortion that this supercell can't hold."], "on_the_method": {"known_error": "Twenty donors' levels were 0.13 eV from measured ones on average, but the eight deeper than 0.1 eV were 0.3 off and the worst 1.2."}}, "run_times": {"this_property": ["Our DFT code, r²SCAN single point, 2 runs (9 atoms): 6 s (45 k-points) and 10 s (180 k-points) on 4 vCPUs (AMD EPYC).", "Our DFT code, r²SCAN single point with band energies, 3 runs (9 atoms, 45 k-points): from 6 s (bands at 15 k-points) to 13 s (bands at 60 k-points) on 4 vCPUs (AMD EPYC), summing to 27 s.", "Our DFT code, HSE06 single point with band energies (9 atoms, 45 k-points, bands at 6 k-points): 73 s on 16 vCPUs (Intel Xeon).", "Our DFT code, r²SCAN single point with band energies (9 atoms, 5×5×5 k-mesh, bands at 4 k-points): 12 s on 4 vCPUs (Intel Xeon).", "Our DFT code, r²SCAN DFPT Γ-point phonons, permittivity and Born charges with their ground state (9 atoms, 105 k-points, further k-points of its own for the field's response): 27 s on 16 vCPUs (AMD EPYC).", "pydefect, finite-size charge corrections, 24 runs: 2 to 4 s each on 4 vCPUs, summing to 64 s.", "Its runs, timed or not, include those on the perfect crystal, and the semilocal search for the defect's structures."]}}